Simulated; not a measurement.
{"property": "binding energies and charge levels of a defect pair", "host": "α-Al₂O₃", "formula": "Al2O3", "space_group": "R-3c", "defect": "Ga on a site of Al next to Ti on a site of Al", "symbol": "Ga_Al–Ti_Al", "method": "The defects' values and the gaps are calculated by DFT, and not measured. The main ones are the hybrid HSE06's, with PBE0's and r²SCAN's beside them where those were obtained. The program is the DFT code, a plane-wave PAW code, at 420 eV, with one mean-value k-point in each supercell. In every functional the cell is held at r²SCAN's lattice, and the host's sites and the distances between them are r²SCAN's. At each charge r²SCAN relaxed many starts in the small cell (sites, bonds made or broken, spins and random moves), and the best of those in the main cell. HSE06 then relaxed the best few at the charges that might be stable, with further starts where a carrier might settle on one atom. PBE0, whose gap is wider, relaxed HSE06's lowest states again. Charged cells have Kumagai and Oba's correction (Phys. Rev. B 89, 195205), by our own code, with the static permittivity. Band edges are the perfect crystal's in the same functional, a hybrid's from a coarse mesh plus r²SCAN's change to a fine one, and they aren't shifted to the measured gap. As a check of the size, r²SCAN's lowest structures were relaxed again in the large cell. There is no spin–orbit coupling, dispersion term or vibrational energy. Each run's spin is collinear and fixed. Open shells with no net spin were tried only on dangling bonds in a covalent crystal, or where some moments had turned over by themselves. Holes on separate anions were mostly tried only with parallel spins, so their net spin is undecided.", "known_error": "Against 60 measured levels of pairs, most of them in Si and none a deep one in an oxide, this method's HSE06 missed by 0.09 eV on average and by at most 0.42, so close levels or spins may be in the wrong order, and 14 of the 60 came out metastable or at or beyond a band's edge. Against 18 measured binding energies HSE06 missed by 0.21 eV on average and by at most 0.74, nearly always binding too strongly. Other functionals' values weren't checked against measurements. Levels in wide-gap oxides and nitrides are probably less sure, since they move with the share of exact exchange. The large cell moved about 95% of r²SCAN's levels and bindings by 0.09 eV or less, though it tends to move a layered host's further. Searching 61 defects again, with three times the random moves, found a lower state in HSE06 for 5 of them, by 0.2 to 0.5 eV, and at 7 of 183 stable charges.", "definitions": "The two parts are nearest neighbours of their kinds of site, and an interstitial lies beside its partner or on an atom beside it. A binding energy is the separate parts' energy less the pair's, so it's positive where they attract. At a fixed charge the parts share it in the cheapest way that their counted states allow, which may leave a hole (h⁺) or an electron (e⁻) to the crystal. At a given Fermi level each has its own stable charge, and electrons come and go at that level. A neutral defect is the lowest of its neutral state and its charged ones with their carriers given to the crystal, at the band's edge or self-trapped. Each charge has the lowest sites, shape and spin that were found for it, so a level may join states on unlike sites. Levels are thermodynamic. Stable charges, structures and unlabelled values are HSE06's. A level at or just beyond an edge is of a localised state, and may lie inside the real gap, above all where HSE06's is too narrow. Another functional's values are for the same charges, from its own valence band, and may lie outside its own gap. They're left out where no such state was obtained in it, or its lowest isn't counted. A state isn't counted if a carrier has over 30% of its weight spread on the far half of the atoms, so shallow, hydrogen-like levels are missing, and such a donor or acceptor shows as charged across the gap. Nor is one in which the host breaks down at an extreme charge, by joining its anions with more holes than the parts bring or by further atoms leaving their sites, though most that have a milder charge's shape do count, as do most pairs with v_O at +2. Such states weren't searched in full. A state's energy is its cell's less the perfect cell's, with its electrons exchanged at the valence band's top and no reservoir for its atoms. Its nearest atoms are in Å from its middle. An atom's moment is the spin in its share of the cell, which can be a neighbour's dangling bond's. A small v is a vacancy.", "notes_with_values_in_HSE06_unless_they_name_another_method": ["Some of these results are doubtful; see the notes after them."], "band_gap_eV": {"HSE06": 8.11, "PBE0": 8.86, "r2SCAN": 7.14}, "binding_energies": {"at_fixed_charge": [{"reaction": "Ga_Al(0) + Ti_Al(+1) → Ga_Al–Ti_Al(+1)", "binding_eV": {"HSE06": 0.05, "PBE0": 0.05, "r2SCAN": 0.05, "r2SCAN_in_the_large_cell": 0.06}}, {"reaction": "Ga_Al(0) + Ti_Al(0) → Ga_Al–Ti_Al(0)", "binding_eV": {"HSE06": 0.04, "PBE0": 0.04, "r2SCAN": 0.03, "r2SCAN_in_the_large_cell": 0.04}}, {"reaction": "Ga_Al(0) + Ti_Al(-1) → Ga_Al–Ti_Al(-1)", "binding_eV": {"HSE06": 0.03, "PBE0": 0.03, "r2SCAN": 0.03, "r2SCAN_in_the_large_cell": 0.03}}, {"reaction": "Ga_Al(-2) + Ti_Al(-1) → Ga_Al–Ti_Al(-3)", "binding_eV": {"HSE06": -0.57, "PBE0": -0.58, "r2SCAN": -0.41, "r2SCAN_in_the_large_cell": -0.38}}], "by_fermi_level_in_HSE06": [{"fermi_level": "the valence band's top", "reaction": "Ga_Al(+1) + Ti_Al(+1) + e⁻ → Ga_Al–Ti_Al(+1)", "binding_eV": {"HSE06": -0.12}}, {"fermi_level": "mid-gap", "reaction": "Ga_Al(0) + Ti_Al(+1) → Ga_Al–Ti_Al(+1)", "binding_eV": {"HSE06": 0.05}}, {"fermi_level": "the conduction band's bottom", "reaction": "Ga_Al(-2) + Ti_Al(-1) → Ga_Al–Ti_Al(-3)", "binding_eV": {"HSE06": -0.57}}], "between_neutral_defects_in_HSE06": {"binding_eV": {"HSE06": 0.04}, "with_their_carriers_in_the_crystal": []}, "further_apart_in_r2SCAN": {"charge": 1, "about": "Some pairings beyond nearest neighbours, on the nearest pair's kinds of site, each relaxed once at its spin, with no search. A negative energy means that it's bound more strongly.", "pairings": [{"sites_apart_Å": 3.85, "energy_above_the_nearest_pair_eV": {"r2SCAN": 0.05}}]}}, "stable_charges_in_HSE06": [1, 0, -1, -3], "charge_transition_levels": [{"transition": "(+1/0)", "above_valence_band_eV": {"HSE06": 4.08, "PBE0": 4.46, "r2SCAN": 3.63, "r2SCAN_in_the_large_cell": 3.63}, "below_conduction_band_in_HSE06_eV": 4.03}, {"transition": "(0/-1)", "above_valence_band_eV": {"HSE06": 6.25, "PBE0": 6.64, "r2SCAN": 5.53, "r2SCAN_in_the_large_cell": 5.53}, "below_conduction_band_in_HSE06_eV": 1.85}, {"transition": "(-1/-3)", "above_valence_band_eV": {"HSE06": 7.8, "PBE0": 8.18, "r2SCAN": 6.95, "r2SCAN_in_the_large_cell": 6.93}, "below_conduction_band_in_HSE06_eV": 0.31}], "levels_of_metastable_charges_between": [{"transition": "(-1/-2)", "above_valence_band_eV": {"HSE06": 7.88, "r2SCAN": 6.91}, "below_conduction_band_in_HSE06_eV": 0.23}, {"transition": "(-2/-3)", "above_valence_band_eV": {"HSE06": 7.72, "r2SCAN": 6.99}, "below_conduction_band_in_HSE06_eV": 0.39}], "parts_alone": {"Ga_Al": {"stable_charges_in_HSE06": [1, 0, -2], "charge_transition_levels": [{"transition": "(+1/0)", "above_valence_band_eV": {"HSE06": 0.16, "PBE0": 0.54}, "below_conduction_band_in_HSE06_eV": 7.94}, {"transition": "(0/-2)", "above_valence_band_eV": {"HSE06": 7.5, "PBE0": 7.88, "r2SCAN": 6.73, "r2SCAN_in_the_large_cell": 6.73}, "below_conduction_band_in_HSE06_eV": 0.61}], "levels_of_metastable_charges_between": [{"transition": "(0/-1)", "above_valence_band_eV": {"HSE06": 7.8, "PBE0": 8.19, "r2SCAN": 6.99, "r2SCAN_in_the_large_cell": 6.99}, "below_conduction_band_in_HSE06_eV": 0.31}, {"transition": "(-1/-2)", "above_valence_band_eV": {"HSE06": 7.19, "PBE0": 7.57, "r2SCAN": 6.47, "r2SCAN_in_the_large_cell": 6.46}, "below_conduction_band_in_HSE06_eV": 0.91}]}, "Ti_Al": {"stable_charges_in_HSE06": [1, 0, -1], "charge_transition_levels": [{"transition": "(+1/0)", "above_valence_band_eV": {"HSE06": 4.07, "PBE0": 4.45, "r2SCAN": 3.61, "r2SCAN_in_the_large_cell": 3.61}, "below_conduction_band_in_HSE06_eV": 4.04}, {"transition": "(0/-1)", "above_valence_band_eV": {"HSE06": 6.25, "PBE0": 6.63, "r2SCAN": 5.53, "r2SCAN_in_the_large_cell": 5.52}, "below_conduction_band_in_HSE06_eV": 1.86}]}}, "states": [{"method": "HSE06", "charge": 2, "stable_for_fermi_levels_eV": null, "net_spin_μB": 1, "structure": "One Ga lies on a 6-fold site of Al, with 6 O at 1.87 to 2.09 Å. One Ti lies on a 6-fold site of Al, with 6 O at 1.87 to 2.03 Å. Those two atoms are 2.78 Å apart. Its largest moments, in μB, are 0.70 on O.", "energy_eV": {"HSE06": -5206.562}, "of_which_Kumagai_Oba_correction_eV": 0.853}, {"method": "HSE06", "charge": 1, "stable_for_fermi_levels_eV": [0.0, 4.08], "net_spin_μB": 0, "structure": "One Ga lies on a 6-fold site of Al, with 6 O at 1.87 to 2.09 Å. One Ti lies on a 6-fold site of Al, with 6 O at 1.87 to 2.01 Å. Those two atoms are 2.79 Å apart.", "energy_eV": {"HSE06": -5206.831}, "of_which_Kumagai_Oba_correction_eV": 0.293, "nearest_atoms": ["Ga 0.00 0.00 -1.39", "Ti 0.00 0.00 1.39", "O 1.67 -0.10 2.23", "O -0.96 1.43 -2.13", "O -0.76 -1.54 -2.13", "O -0.92 -1.40 2.23", "O 1.72 0.11 -2.13", "O -0.75 1.50 2.23", "O 0.76 -1.30 0.06", "O 0.75 1.31 0.06", "O -1.50 -0.01 0.06"], "next_state_found": {"method": "HSE06", "higher_by_eV": {"HSE06": 0.02}, "net_spin_μB": 0, "structure": "One Ga lies on a 6-fold site of Al, with 6 O at 1.87 to 2.10 Å. One Ti lies on a 6-fold site of Al, with 6 O at 1.85 to 2.03 Å. Those two atoms are 3.56 Å apart."}}, {"method": "HSE06", "charge": 0, "stable_for_fermi_levels_eV": [4.08, 6.25], "net_spin_μB": 1, "structure": "One Ti lies on a 6-fold site of Al, with 6 O at 1.92 to 2.07 Å. One Ga lies on a 6-fold site of Al, with 6 O at 1.89 to 2.07 Å. Those two atoms are 2.75 Å apart. Its largest moments, in μB, are 0.88 on Ti.", "energy_eV": {"HSE06": -5202.751}, "of_which_Kumagai_Oba_correction_eV": 0, "nearest_atoms": ["Ti -0.01 0.00 1.37", "Ga 0.01 0.00 -1.37", "O -0.95 1.42 -2.17", "O 1.73 0.10 -2.17", "O -0.74 -1.55 -2.16", "O -0.76 1.55 2.23", "O -0.98 -1.50 2.23", "O 1.78 -0.14 2.24", "O 0.77 -1.32 0.02", "O -1.53 -0.03 0.00", "O 0.78 1.33 -0.01"], "next_state_found": {"method": "HSE06", "higher_by_eV": {"HSE06": 0.04}, "net_spin_μB": 1, "structure": "One Ti lies on a 6-fold site of Al, with 6 O at 1.91 to 2.08 Å. One Ga lies on a 6-fold site of Al, with 6 O at 1.89 to 2.05 Å. Those two atoms are 3.52 Å apart. Its largest moments, in μB, are 0.88 on Ti."}}, {"method": "HSE06", "charge": -1, "stable_for_fermi_levels_eV": [6.25, 7.8], "net_spin_μB": 2, "structure": "One Ga lies on a 6-fold site of Al, with 6 O at 1.92 to 2.02 Å. One Ti lies on a 6-fold site of Al, with 6 O at 2.04 to 2.14 Å. Those two atoms are 2.74 Å apart. Its largest moments, in μB, are 1.66 on Ti.", "energy_eV": {"HSE06": -5196.497}, "of_which_Kumagai_Oba_correction_eV": 0.055, "nearest_atoms": ["Ga 0.00 0.00 1.37", "Ti 0.00 0.00 -1.37", "O 1.71 -0.12 2.23", "O -0.75 1.54 2.23", "O -0.96 -1.42 2.23", "O 0.79 1.35 0.09", "O 0.77 -1.36 0.09", "O -1.57 0.01 0.09", "O -1.05 1.54 -2.19", "O 1.86 0.14 -2.20", "O -0.81 -1.68 -2.20"], "next_state_found": {"method": "HSE06", "higher_by_eV": {"HSE06": 0.03}, "net_spin_μB": 2, "structure": "One Ti lies on a 6-fold site of Al, with 6 O at 2.03 to 2.14 Å. One Ga lies on a 6-fold site of Al, with 6 O at 1.86 to 2.07 Å. Those two atoms are 3.53 Å apart. Its largest moments, in μB, are 1.66 on Ti."}}, {"method": "HSE06", "charge": -2, "stable_for_fermi_levels_eV": null, "net_spin_μB": 1, "structure": "One Ti lies 0.35 Å from a 6-fold site of Al, with 6 O at 2.02 to 2.16 Å and 1 Ga at 2.42 Å. One Ga lies on a 6-fold site of Al, with 6 O at 1.95 to 2.45 Å and 1 Ti at 2.42 Å. Those two atoms are 2.42 Å apart. Its largest moments, in μB, are 0.98 on Ti.", "energy_eV": {"HSE06": -5188.622}, "of_which_Kumagai_Oba_correction_eV": 0.457}, {"method": "HSE06", "charge": -3, "stable_for_fermi_levels_eV": [7.8, 8.11], "net_spin_μB": 2, "structure": "One Ga lies between the sites, with 3 O at 1.93 to 1.99 Å. One Ti lies on a 6-fold site of Al, with 6 O at 2.04 to 2.18 Å, 1 Ga at 2.60 Å and 1 Al at 2.65 Å. A 6-fold site of Al is empty, 1.10 Å from the Ga and 3.33 Å from the Ti. Those two atoms are 2.60 Å apart. Its largest moments, in μB, are 1.62 on Ti.", "energy_eV": {"HSE06": -5180.907}, "of_which_Kumagai_Oba_correction_eV": 1.093, "nearest_atoms": ["Ga -0.02 -0.73 0.02", "Ti -0.01 1.65 1.05", "O -0.97 -2.40 -0.21", "O -1.13 0.75 -0.55", "O 1.93 -1.06 -0.21", "O 1.24 0.45 2.14", "O 0.80 -2.24 -2.48", "O -1.87 1.68 1.98", "O 0.77 0.43 -2.49", "O 1.60 1.79 -0.33", "O -1.53 -0.95 -2.54", "O 0.80 3.41 1.97", "O -0.71 3.19 -0.33", "Al 0.02 -0.91 -3.53", "Al 0.01 -0.82 2.60"], "next_state_found": {"method": "HSE06", "higher_by_eV": {"HSE06": 0.42}, "net_spin_μB": 2, "structure": "One Ti lies on a 6-fold site of Al, with 6 O at 2.11 to 2.16 Å and 1 Ga at 2.48 Å. One Ga lies on a 6-fold site of Al, with 6 O at 2.05 to 2.47 Å and 1 Ti at 2.48 Å. Those two atoms are 2.48 Å apart. Its largest moments, in μB, are 1.66 on Ti."}}, {"method": "HSE06", "charge": -4, "stable_for_fermi_levels_eV": null, "net_spin_μB": 3, "structure": "One Ga lies 0.86 Å from a 6-fold site of Al, with 3 O at 1.97 to 2.13 Å. One Ti lies on a 6-fold site of Al, with 6 O at 2.08 to 2.21 Å and 1 Al at 2.64 Å. Those two atoms are 2.72 Å apart. Its largest moments, in μB, are 1.85 on Ti and 0.32 on Ga.", "energy_eV": {"HSE06": -5172.323}, "of_which_Kumagai_Oba_correction_eV": 2.084}], "search": {"charges_tried": [-5, -4, -3, -2, -1, 0, 1, 2], "r2SCAN_relaxations_in_the_small_cell": 457, "r2SCAN_relaxations_in_the_main_cell": 51, "HSE06_relaxations": 22}, "host_crystal": {"lattice": "relaxed in r²SCAN", "primitive_cell_Å": ["-4.7587 0.0000 0.0000", "2.3794 -4.1212 0.0000", "-2.3794 1.3737 4.3315"], "atoms_Å": ["Al -4.7587 0.0000 1.9243", "Al 0.0000 -2.7474 2.4072", "Al -2.3794 -1.3737 0.2415", "Al -2.3794 -1.3737 4.0901", "O -3.3008 0.0000 3.2487", "O -1.4579 -2.7474 1.0829", "O -3.1083 -2.8586 3.2487", "O -1.6504 0.1112 1.0829", "O -0.7289 -1.2626 3.2487", "O -4.0298 -1.4849 1.0829"], "static_permittivity_in_r2SCAN_xx_yy_zz": [9.3, 9.3, 11.3], "supercells": {"small": {"atoms": 80, "nearest_image_Å": 9.5}, "main": {"atoms": 190, "nearest_image_Å": 12.7, "matrix": [[-2, -3, -1], [0, 2, -1], [3, 0, -1]], "k_point": [0.23, -0.23, -0.25]}, "large": {"atoms": 380, "nearest_image_Å": 16.1}}}, "notes_on_the_results": {"notes_with_values_in_HSE06_unless_they_name_another_method": ["Ga_Al(-2) has more electrons than such parts usually hold, near the conduction band, so some may be the host's own."]}, "run_times": ["search of many r²SCAN relaxations, four at a time, in the small cell, 11 runs (80 atoms): 345 to 1,638 s each on 16 vCPUs (AMD EPYC).", "r²SCAN relaxation, in the main cell, 53 runs: 32 to 372 s each on 8 vCPUs (AMD EPYC, Intel Xeon).", "HSE06 band edges, in the primitive cell (10 atoms): 9 s on 32 vCPUs (AMD EPYC).", "r²SCAN band edges, in the primitive cell, 2 runs (10 atoms): 8 to 29 s each on 32 vCPUs (AMD EPYC).", "HSE06 relaxation, in the main cell, 23 runs: 5 to 23 s each on one H100.", "r²SCAN relaxation, in the large cell: 32 s on 32 vCPUs (AMD EPYC).", "r²SCAN relaxation, in the large cell, 4 runs: 5 to 12 s each on one H100.", "PBE0 relaxation, in the main cell, 5 runs: 5 to 10 s each on one H100.", "PBE0 band edges, in the primitive cell (10 atoms): 10 s on 32 vCPUs (AMD EPYC)."]}